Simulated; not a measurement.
{"formula": "Li3UNp2S6", "space_group": "C2/m", "property": "effective masses", "method": {"name": "r²SCAN without spin–orbit coupling or phonons, as the bare bands' conductivity masses, averaged over each edge's carriers at 300 K", "program": "The DFT code and BoltzTraP2 26.3.1", "known_error": "Our tests don't cover masses that fail their checks, or that are from a gap under 0.1 eV."}, "notes": ["Carrier masses, by BoltzTraP2 on the DFT code's bands in r²SCAN without spin–orbit coupling, whose gap is 0.06 eV. They are averaged over the carriers in all of a band edge's valleys at 300 K, with one relaxation time. Below, k is in the reciprocal axes of the conventional cell. The figures in these notes are only a guide, and aren't given as values.", "In reality an actinide's 5f bands are much changed by spin–orbit coupling and by correlation, which are left out, so the figures for any edge that is made of them are only a rough guide.", "The remaining notes are on the crystal's structure and ground state.", "A partly filled 5f shell has several states in r²SCAN, and a calculation can end in one that is up to 0.1 eV per atom above the lowest, with another gap and another ranking of the magnetic orders.", "The ground state's moments on uranium and neptunium are the spins alone, without the orbital moments that spin–orbit coupling brings. The real moments on uranium and neptunium, and their order, may be quite different, or they may vanish.", "r²SCAN puts the filled 5f levels of uranium and neptunium too high and the empty ones too low, so the real gap may be much wider than r²SCAN's.", "r²SCAN can choose the wrong magnetic order, or give one to a crystal that really has none."], "caution": "Some of these results are doubtful; see the notes after them.", "values": {"electron_mass_mₑ": null, "hole_mass_mₑ": null}, "structure": {"cell": {"a": 6.974, "b": 12.081, "c": 6.601, "beta": 110.6}, "sites": [["Li", "2a", 0, 0, 0], ["Li", "4g", 0, 0.333, 0], ["U", "2d", 0, 0.5, 0.5], ["Np", "4h", 0, 0.1667, 0.5], ["S", "4i", 0.2519, 0, 0.754], ["S", "8j", 0.2489, 0.1663, 0.2454]], "relaxed_in": "r²SCAN", "starting_structure": "a calculated one from the Alexandria database"}, "ground_state": {"method": "r²SCAN", "program": "dft", "energy_above_hull_meV_per_atom": 42, "magnetic_order": "ferrimagnetic", "kind_of_order_is_decided_in_this_method": false}, "notes_on_the_results": {"notes": ["Electrons, whose edge lies at the zone-boundary point k = (0.5, 0.5, −0.5): 0.25 mₑ along a, 0.26 along b and 0.63 normal to the ab plane, with a harmonic mean of 0.32. Their density-of-states mass, that of one band with both spins which would hold as many carriers as all their valleys do, is 0.52 mₑ. At the edge's own wavevector, the next band of its spin lies 0.79 eV higher. Among the states within 0.1 eV of the edge, that vertical distance falls to about 0.55 eV. The other spin's edge lies about 0.22 eV higher.", "Holes, whose edge lies at the zone-boundary point k = (0.5, 0.5, 0): 2.06 mₑ along a, 2.42 along b and 8.41 normal to the ab plane, with a harmonic mean of 2.95. Their density-of-states mass, that of one band with both spins which would hold as many carriers as all their valleys do, is 4.36 mₑ. At the edge's own wavevector, the next band of its spin lies 0.18 eV lower. Among the states within 0.1 eV of the edge, that vertical distance falls to zero. The other spin's edge lies about 0.85 eV lower.", "With a gap under 0.1 eV the masses are unsure, since a slight error in the levels could close it, or change a light mass greatly.", "The remaining notes are on the crystal's structure and ground state.", "The magnetic order is undecided, since most of the net moment is that of U spins, alone or in chains or layers, on which the other spins' couplings largely cancel, and no order was obtained that differs only in that these alternate."]}, "run_times": {"this_property": ["r²SCAN single point with band energies, 5 runs (12 atoms, 336 k-points, spin-polarised): from 3.2 min (bands at 76 k-points) to 6.1 min (bands at 320 k-points) on 16 vCPUs (Intel Xeon), summing to 23 min.", "BoltzTraP2, band interpolation and Boltzmann transport (12 atoms, 7 bands, 580 irreducible k-points): 8 s on 4 vCPUs (Intel Xeon).", "Together these used 6.1 vCPU-hours."]}}